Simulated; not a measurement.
{"formula": "CdGe5Br12", "space_group": "C2/m", "property": "relaxed structure and formation energy", "method": {"name": "r²SCAN+rVV10", "program": "dft", "known_error": "On layered crystals in our tests, it missed measured formation enthalpies by 0.08 eV per atom and volumes by 1.9% on average. Its competing phases and elements may have used any of our builds. Put on one zero, their energies agreed within 0.13 meV per atom in nine of ten, but about one magnetic run in fifty ended in another state."}, "notes": ["A learned potential took the relaxation's first steps, and DFT finished it. No distortion of lower symmetry was looked for, except any that an order of spins or orbitals brings, so the crystal may be unstable against one.", "The hull is built from a list of measured and predicted phases of these elements, in the same method. Most of those were relaxed by a learned potential and then loosely by DFT, which in a few left the potential's cell as it was.", "A label such as Ge1 counts that element's sites, in the structure's order.", "The formation energy is relative to hcp Cd, diamond Ge and solid Br₂.", "Our list of phases has no other structure of this formula, so none was compared.", "The gap of a halide in r²SCAN+rVV10 is typically 25 to 35% too narrow, by our tests."], "caution": "Some of these results are doubtful; see the notes after them.", "structure": {"cell": {"a": 6.911, "b": 11.971, "c": 12.858, "beta": 100.33}, "sites": [["Cd", "2a", 0, 0, 0], ["Ge", "2d", 0, 0.5, 0.5], ["Ge", "4g", 0, 0.3333, 0], ["Ge", "4h", 0, 0.1667, 0.5], ["Br", "4i", 0.1241, 0, 0.3726], ["Br", "4i", 0.288, 0, 0.8737], ["Br", "8j", 0.2072, 0.165, 0.1263], ["Br", "8j", 0.1241, 0.3333, 0.3725]], "relaxed_in": "r²SCAN+rVV10", "before_relaxation": {"source": "a calculated one from the Alexandria database", "space_group": "C2/m", "cell": {"a": 7.038, "b": 12.21, "c": 13.983, "beta": 90.02}, "sites": [["Cd", "2a", 0, 0, 0], ["Ge", "2d", 0, 0.5, 0.5], ["Ge", "4g", 0, 0.3332, 0], ["Ge", "4h", 0, 0.1668, 0.5], ["Br", "4i", 0.1662, 0, 0.385], ["Br", "4i", 0.3307, 0, 0.8859], ["Br", "8j", 0.1653, 0.1654, 0.1143], ["Br", "8j", 0.1664, 0.3334, 0.385]]}}, "values": {"formation_energy_eV_per_atom": -0.629, "energy_above_hull_meV_per_atom": 15, "cohesive_energy_eV_per_atom": 2.82, "band_gap_eV": 2.53, "density_g_per_cm3": 4.55, "volume_Å3_per_atom": 29.07, "magnetic_order": "none", "dimensions_of_bonding": 2, "is_polar": false, "nearest_neighbours_Å": {"Cd–Br": 2.78, "Ge–Br": 2.81}, "neighbours": {"Cd": "6 Br at 2.78 Å [CdBr₆ octahedron]", "Ge1, Ge2 and Ge3": "6 Br at 2.81 Å [GeBr₆ octahedron]", "Br1 and Br4": "3 Ge at 2.81 Å", "Br2 and Br3": "1 Cd at 2.78 Å and 2 Ge at 2.81 Å"}, "shortest_distances_of_other_pairs_Å": {"Ge–Ge": 3.99, "Cd–Ge": 3.99}, "lowest_mixture_of_other_formulas": [{"formula": "GeBr2", "space_group": "P2_1/c", "share_of_atoms": 0.833, "formation_energy_eV_per_atom": -0.563, "structure_is_from": "the Materials Project"}, {"formula": "CdBr2", "space_group": "P6_3mc", "share_of_atoms": 0.167, "formation_energy_eV_per_atom": -1.048, "structure_is_from": "the Materials Project"}], "energy_above_that_mixture_meV_per_atom": 15}, "notes_on_the_results": {"notes": ["Through its 6 Br, Cd shares edges with 6 Ge. Through their 6 Br, Ge1 and Ge3 each share edges with 6 Ge. Through its 6 Br, Ge2 shares edges with 3 Cd and 3 Ge.", "The strongest bonds, judged by their lengths, form layers, and the shortest contact between those is Br–Br at 3.86 Å.", "No moments survive from a start with parallel spins.", "Whether the band gap is direct is left open, since the calculated cell is nearly 3 copies of a smaller one, whose bands it folds together."]}, "run_times": {"relaxation_and_ground_state": ["The learned potential PET-MAD, first guess at the structure, which DFT may not use (18 atoms): 18 s on 4 vCPUs (AMD EPYC).", "r²SCAN+rVV10 single point (18 atoms, 16 k-points, spin-polarised): 11 s on 16 vCPUs (Intel Xeon).", "r²SCAN+rVV10 relaxation, 3 runs (18 atoms): from 12 s (24 k-points, 4 steps) to 23 s (16 k-points, 7 steps) on 16 vCPUs (Intel Xeon), summing to 56 s.", "r²SCAN+rVV10 single point with band energies, 2 runs (18 atoms, 24 k-points): 18 s (bands at 52 k-points) and 21 s (bands at 55 k-points) on 16 vCPUs (Intel Xeon).", "Together these used 29 vCPU-minutes."]}}